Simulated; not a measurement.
{"material": "amorphous Zr₇₆La₂₄ oxide", "nominal_atomic_percent": {"La": 8.33, "O": 65.28, "Zr": 26.39}, "how_its_cells_were_made": "The learned potential PET-MAD-S 1.6 cooled 6 melts of about 98 atoms (starting temperature 4000 to 4400 K) at 89 to 97 K/ps, with its pressure corrected to DFT's, to 45% of their starting temperature, and then to 300 K in a few ps. VASP, in r²SCAN+rVV10 without spin, then relaxed each glass's atoms and volume at 0 K. Springs kept the hot anions from pairing. So fast a quench leaves more disorder than a real glass has, and the composition may really crystallise or unmix.", "cell": "Number 3 of 6. One cell's values scatter about the glass's.", "atoms_in_the_cell": {"La": 8, "O": 64, "Zr": 26}, "structure": {"method": "A learned potential's quench, last relaxed in r²SCAN+rVV10 by our DFT code.", "cubic_cell_side_angstrom": 10.968, "positions_angstrom": {"La": [[9.14, 5.05, 9.16], [9.82, 5.43, 5.01], [4.74, 9.94, 3.68], [1.02, 8.33, 2.35], [5.86, 0.64, 7.14], [3.71, 6.09, 0.33], [2.1, 2.74, 9.66], [7.43, 6.09, 1.57]], "O": [[4.08, 8.36, 6.43], [6.7, 0.54, 3.01], [0.99, 6.32, 4.76], [9.0, 2.69, 9.83], [3.95, 4.84, 2.49], [7.72, 8.23, 8.18], [0.03, 7.0, 10.97], [9.89, 8.28, 5.16], [5.73, 6.98, 0.36], [2.24, 3.93, 0.8], [2.33, 6.09, 7.34], [6.99, 4.69, 8.68], [0.4, 1.47, 8.19], [1.0, 0.91, 5.56], [5.44, 5.57, 6.37], [8.82, 0.95, 0.85], [6.43, 1.4, 9.46], [1.72, 8.65, 7.52], [4.63, 9.39, 10.44], [6.88, 3.82, 0.51], [0.2, 4.5, 2.97], [1.97, 1.17, 0.44], [9.01, 3.78, 6.97], [3.49, 6.59, 4.41], [4.35, 2.5, 0.02], [0.14, 3.36, 5.34], [1.77, 6.25, 1.92], [5.34, 3.01, 3.25], [2.61, 7.55, 9.8], [8.88, 9.94, 3.71], [10.36, 10.17, 6.83], [6.48, 9.18, 5.36], [2.69, 2.91, 7.34], [2.66, 10.64, 9.03], [9.57, 1.27, 4.83], [9.0, 6.73, 3.15], [7.91, 6.93, 5.99], [0.75, 4.87, 9.67], [5.14, 7.23, 8.65], [10.64, 8.52, 8.85], [9.42, 4.87, 0.61], [9.9, 9.48, 1.42], [5.35, 3.05, 7.59], [7.03, 2.1, 5.82], [1.48, 9.17, 4.56], [0.25, 0.39, 2.91], [10.28, 10.73, 9.95], [3.99, 0.59, 2.08], [3.44, 4.12, 5.21], [2.13, 2.71, 3.45], [6.9, 8.75, 2.35], [8.49, 0.86, 7.66], [1.28, 9.72, 0.49], [7.12, 4.38, 4.68], [8.81, 3.02, 2.97], [4.1, 0.76, 5.39], [7.77, 9.85, 10.63], [6.24, 6.7, 3.66], [3.99, 4.51, 9.36], [3.3, 8.99, 2.04], [10.34, 6.42, 7.46], [10.83, 2.59, 1.22], [5.62, 9.58, 8.1], [8.22, 7.21, 10.55]], "Zr": [[7.11, 2.33, 3.88], [0.71, 10.43, 8.41], [10.08, 1.96, 6.67], [8.36, 0.77, 9.6], [10.65, 10.32, 4.79], [9.68, 8.58, 10.64], [2.15, 5.04, 3.67], [5.17, 5.16, 4.19], [0.1, 0.46, 0.89], [8.75, 2.99, 0.89], [10.89, 2.42, 3.51], [1.03, 6.82, 8.86], [3.69, 2.63, 1.9], [6.96, 3.99, 6.71], [7.91, 8.12, 4.16], [6.09, 7.75, 6.83], [6.39, 8.33, 9.95], [0.48, 4.97, 0.92], [2.63, 2.07, 5.48], [7.97, 10.34, 1.95], [2.27, 7.64, 5.7], [5.77, 3.3, 9.76], [3.77, 4.66, 7.31], [9.42, 8.19, 7.11], [3.22, 10.38, 0.55], [3.66, 8.84, 8.5]]}}, "density": {"method": "The volume that VASP's r²SCAN+rVV10 gave after the learned potential's quench.", "known_error": "It was 4% from the measured density (root mean square) in 45 oxide glasses and dense films.", "g_per_cm3": 5.67}, "thermal_conductivity": {"method": "Calculated by the harmonic theory of Allen and Feldman, in r²SCAN+rVV10 without spin, by our plane-wave PAW DFT code. That relaxed the cell's atoms again at its volume, to 0.003 eV/Å, and found its force constants by perturbation theory, at 500 eV and Γ. They were interpolated to 4×4×4 wavevectors, with the long-ranged forces of the Born charges. A mode's diffusivity sums its couplings to the others by the heat flux, and we gave that sum's delta function a Gaussian's standard deviation of 1.1 meV, which is four spacings of the lower half of the modes. The modes have Bose–Einstein statistics, and the structure is frozen at every temperature. Anharmonicity, the long free paths of sound waves, any electrons' heat and a film's interfaces are left out.", "known_error": "It usually reads low, and it failed its check on films. For about 55 bulk oxide glasses at room temperature, it gave a median 0.8 of the measured value, and 0.65 to 1.1 for eight in ten. About a quarter of those were measured as diffusivities, which we multiplied by our own heat capacities. For 19 oxide and nitride films the median was 0.8 too, but that range was 0.5 to 1.6, and it predicted the changes between one laboratory's films no better than assuming none. In–Zn and In–Ga–Zn oxides read 0.45 to 0.75, and no oxide of Hf or Zr could be checked. Other temperatures are nearly unchecked, and the cold values can be much lower still, as Si₃N₄'s was at 100 K.", "at_300_k_w_per_m_k": 0.886, "along_x_y_and_z_at_300_k_w_per_m_k": [0.921, 0.805, 0.932], "by_temperature_w_per_m_k": {"100 K": 0.429, "150 K": 0.609, "200 K": 0.737, "250 K": 0.825, "300 K": 0.886, "400 K": 0.959, "500 K": 0.999, "600 K": 1.02}}, "dielectric_response": {"method": "Perturbation theory in r²SCAN+rVV10 by our DFT code, on a shifted 2×2×2 mesh, with the ions' part from the harmonic modes at Γ. One soft mode can dominate that part in a cell.", "known_error": "These weren't themselves checked against measurements. In 356 oxide cells both constants were a median 2% above those of a method in VASP, whose static constant erred by about 25% against measured oxides. That one was 1.6 to 1.8 times too high for five of nine films with much La or Zr, and only 0.4 to 0.6 of the four highest measured constants, those of Nb₂O₅, SrTa₂O₆, LaLuO₃ and a bismuth borate.", "electronic_dielectric_constant": 4.53, "static_dielectric_constant": 23.8, "mean_born_charges_e": {"La": 4.33, "O": -2.57, "Zr": 4.99}}, "run_times": ["r²SCAN+rVV10 relaxation, perturbation theory with a field and Allen–Feldman sums in our DFT code (98 atoms): 556 s on 16 vCPUs (AMD EPYC)."]}